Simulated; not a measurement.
{"series": "Responses to fields and strains: GaN with n Y on cation sites, in a cell of 48 formula units, as a film at -3% strain", "what_changes": "the number n", "about": "These values are gathered from the members' own records, and the series may have further members that aren't given here. A pair of members is compared in the methods that have both. The methods disagree on it if two put it in opposite orders, each by more than any stated margin, and it's otherwise too close to tell if one is within that margin. Signs are counted likewise. A percentage is null where the mean size is within the margin. Agreement between methods doesn't show that they're right.", "quantities": [{"quantity": "the wurtzite phase's static permittivity along c", "methods_and_checks": ["DFT, for one domain at 0 K, from structures that the learned potential PET-MAD proposed. Each functional has its own relaxations. Against measurements, the static permittivity of stress-free cells in r²SCAN+rVV10 had errors of +0 to +1% (2 values) in GaN."], "members": [{"member": "n = 0 (Ga48N48)", "r²SCAN+rVV10": 10.19, "r²SCAN": 10.28, "PBEsol": 10.79, "LDA": 10.33}, {"member": "n = 4 (Ga44Y4N48)", "r²SCAN+rVV10": 10.95, "r²SCAN": 11.05, "PBEsol": 11.56, "LDA": 11.12}, {"member": "n = 8 (Ga40Y8N48)", "r²SCAN+rVV10": 11.72, "r²SCAN": 11.82, "PBEsol": 12.36, "LDA": 11.93}, {"member": "n = 16 (Ga32Y16N48)", "r²SCAN+rVV10": 13.32, "r²SCAN": 13.4, "PBEsol": 14.0, "LDA": 13.61}], "agreement": {"margin": 0.05, "all methods": {"on_each_member's_sign": {"agree": 4, "disagree": 0}, "on_each_pair's_order": {"agree": 6, "disagree": 0}}, "r²SCAN against r²SCAN+rVV10": {"on_each_member's_sign": {"agree": 4, "disagree": 0}, "on_each_pair's_order": {"agree": 6, "disagree": 0}, "mean_difference": 0.0925, "mean_absolute_difference_as_percent_of_the_mean_size": 0.8, "mean_absolute_difference_in_changes_between_members_as_percent_of_their_mean_size": 0.7}, "PBEsol against r²SCAN+rVV10": {"on_each_member's_sign": {"agree": 4, "disagree": 0}, "on_each_pair's_order": {"agree": 6, "disagree": 0}, "mean_difference": 0.632, "mean_absolute_difference_as_percent_of_the_mean_size": 5.5, "mean_absolute_difference_in_changes_between_members_as_percent_of_their_mean_size": 2.7}, "LDA against r²SCAN+rVV10": {"on_each_member's_sign": {"agree": 4, "disagree": 0}, "on_each_pair's_order": {"agree": 6, "disagree": 0}, "mean_difference": 0.202, "mean_absolute_difference_as_percent_of_the_mean_size": 1.8, "mean_absolute_difference_in_changes_between_members_as_percent_of_their_mean_size": 4.8}}}, {"quantity": "the wurtzite phase's e33, in C/m²", "methods_and_checks": ["DFT, for one domain at 0 K, from structures that the learned potential PET-MAD proposed. Each functional has its own relaxations. This quantity wasn't checked against measurements in GaN."], "members": [{"member": "n = 0 (Ga48N48)", "r²SCAN+rVV10": 0.49, "r²SCAN": 0.43, "PBEsol": 0.46, "LDA": 0.53}, {"member": "n = 4 (Ga44Y4N48)", "r²SCAN+rVV10": 0.6, "r²SCAN": 0.54, "PBEsol": 0.55, "LDA": 0.62}, {"member": "n = 8 (Ga40Y8N48)", "r²SCAN+rVV10": 0.68, "r²SCAN": 0.62, "PBEsol": 0.65, "LDA": 0.71}, {"member": "n = 16 (Ga32Y16N48)", "r²SCAN+rVV10": 1.0, "r²SCAN": 0.94, "PBEsol": 1.0, "LDA": 1.04}], "agreement": {"margin": 0.015, "all methods": {"on_each_member's_sign": {"agree": 4, "disagree": 0}, "on_each_pair's_order": {"agree": 6, "disagree": 0}}, "r²SCAN against r²SCAN+rVV10": {"on_each_member's_sign": {"agree": 4, "disagree": 0}, "on_each_pair's_order": {"agree": 6, "disagree": 0}, "mean_difference": -0.06, "mean_absolute_difference_as_percent_of_the_mean_size": 8.7, "mean_absolute_difference_in_changes_between_members_as_percent_of_their_mean_size": 0.0}, "PBEsol against r²SCAN+rVV10": {"on_each_member's_sign": {"agree": 4, "disagree": 0}, "on_each_pair's_order": {"agree": 6, "disagree": 0}, "mean_difference": -0.0275, "mean_absolute_difference_as_percent_of_the_mean_size": 4.0, "mean_absolute_difference_in_changes_between_members_as_percent_of_their_mean_size": 9.3}, "LDA against r²SCAN+rVV10": {"on_each_member's_sign": {"agree": 4, "disagree": 0}, "on_each_pair's_order": {"agree": 6, "disagree": 0}, "mean_difference": 0.0325, "mean_absolute_difference_as_percent_of_the_mean_size": 4.7, "mean_absolute_difference_in_changes_between_members_as_percent_of_their_mean_size": 4.3}}}, {"quantity": "the wurtzite phase's d33 with its plane clamped, in pm/V", "methods_and_checks": ["DFT, for one domain at 0 K, from structures that the learned potential PET-MAD proposed. Each functional has its own relaxations. This quantity wasn't checked against measurements in GaN."], "members": [{"member": "n = 0 (Ga48N48)", "r²SCAN+rVV10": 1.04, "r²SCAN": 0.93, "PBEsol": 1.02, "LDA": 1.1}, {"member": "n = 4 (Ga44Y4N48)", "r²SCAN+rVV10": 1.52, "r²SCAN": 1.38, "PBEsol": 1.47, "LDA": 1.56}, {"member": "n = 8 (Ga40Y8N48)", "r²SCAN+rVV10": 1.99, "r²SCAN": 1.84, "PBEsol": 1.99, "LDA": 2.05}, {"member": "n = 16 (Ga32Y16N48)", "r²SCAN+rVV10": 3.76, "r²SCAN": 3.59, "PBEsol": 3.95, "LDA": 3.87}], "agreement": {"margin": 0.05, "all methods": {"on_each_member's_sign": {"agree": 4, "disagree": 0}, "on_each_pair's_order": {"agree": 6, "disagree": 0}}, "r²SCAN against r²SCAN+rVV10": {"on_each_member's_sign": {"agree": 4, "disagree": 0}, "on_each_pair's_order": {"agree": 6, "disagree": 0}, "mean_difference": -0.142, "mean_absolute_difference_as_percent_of_the_mean_size": 6.9, "mean_absolute_difference_in_changes_between_members_as_percent_of_their_mean_size": 2.2}, "PBEsol against r²SCAN+rVV10": {"on_each_member's_sign": {"agree": 4, "disagree": 0}, "on_each_pair's_order": {"agree": 6, "disagree": 0}, "mean_difference": 0.03, "mean_absolute_difference_as_percent_of_the_mean_size": 3.1, "mean_absolute_difference_in_changes_between_members_as_percent_of_their_mean_size": 8.6}, "LDA against r²SCAN+rVV10": {"on_each_member's_sign": {"agree": 4, "disagree": 0}, "on_each_pair's_order": {"agree": 6, "disagree": 0}, "mean_difference": 0.0675, "mean_absolute_difference_as_percent_of_the_mean_size": 3.2, "mean_absolute_difference_in_changes_between_members_as_percent_of_their_mean_size": 2.4}}}, {"quantity": "the wurtzite phase's thickness coupling kt², in %", "methods_and_checks": ["DFT, for one domain at 0 K, from structures that the learned potential PET-MAD proposed. Each functional has its own relaxations. This quantity wasn't checked against measurements in GaN."], "members": [{"member": "n = 0 (Ga48N48)", "r²SCAN+rVV10": 0.6, "r²SCAN": 0.4, "PBEsol": 0.5, "LDA": 0.6}, {"member": "n = 4 (Ga44Y4N48)", "r²SCAN+rVV10": 0.9, "r²SCAN": 0.8, "PBEsol": 0.8, "LDA": 1.0}, {"member": "n = 8 (Ga40Y8N48)", "r²SCAN+rVV10": 1.3, "r²SCAN": 1.1, "PBEsol": 1.2, "LDA": 1.4}, {"member": "n = 16 (Ga32Y16N48)", "r²SCAN+rVV10": 3.1, "r²SCAN": 2.8, "PBEsol": 3.1, "LDA": 3.2}], "agreement": {"margin": 0.15, "all methods": {"on_each_member's_sign": {"agree": 4, "disagree": 0}, "on_each_pair's_order": {"agree": 6, "disagree": 0}}, "r²SCAN against r²SCAN+rVV10": {"on_each_member's_sign": {"agree": 4, "disagree": 0}, "on_each_pair's_order": {"agree": 6, "disagree": 0}, "mean_difference": -0.2, "mean_absolute_difference_as_percent_of_the_mean_size": 13.6, "mean_absolute_difference_in_changes_between_members_as_percent_of_their_mean_size": 7.6}, "PBEsol against r²SCAN+rVV10": {"on_each_member's_sign": {"agree": 4, "disagree": 0}, "on_each_pair's_order": {"agree": 6, "disagree": 0}, "mean_difference": -0.075, "mean_absolute_difference_as_percent_of_the_mean_size": 5.1, "mean_absolute_difference_in_changes_between_members_as_percent_of_their_mean_size": 3.8}, "LDA against r²SCAN+rVV10": {"on_each_member's_sign": {"agree": 4, "disagree": 0}, "on_each_pair's_order": {"agree": 6, "disagree": 0}, "mean_difference": 0.075, "mean_absolute_difference_as_percent_of_the_mean_size": 5.1, "mean_absolute_difference_in_changes_between_members_as_percent_of_their_mean_size": 3.8}}}, {"quantity": "the wurtzite phase's C33, in GPa", "methods_and_checks": ["DFT, for one domain at 0 K, from structures that the learned potential PET-MAD proposed. Each functional has its own relaxations. Against measurements, the stiffness of stress-free cells in r²SCAN+rVV10 had errors of −2 to +5% (5 values) in GaN."], "members": [{"member": "n = 0 (Ga48N48)", "r²SCAN+rVV10": 474.0, "r²SCAN": 467.0, "PBEsol": 448.0, "LDA": 480.0}, {"member": "n = 4 (Ga44Y4N48)", "r²SCAN+rVV10": 393.0, "r²SCAN": 388.0, "PBEsol": 372.0, "LDA": 398.0}, {"member": "n = 8 (Ga40Y8N48)", "r²SCAN+rVV10": 342.0, "r²SCAN": 338.0, "PBEsol": 324.0, "LDA": 346.0}, {"member": "n = 16 (Ga32Y16N48)", "r²SCAN+rVV10": 267.0, "r²SCAN": 263.0, "PBEsol": 252.0, "LDA": 270.0}], "agreement": {"margin": 1.5, "all methods": {"on_each_member's_sign": {"agree": 4, "disagree": 0}, "on_each_pair's_order": {"agree": 6, "disagree": 0}}, "r²SCAN against r²SCAN+rVV10": {"on_each_member's_sign": {"agree": 4, "disagree": 0}, "on_each_pair's_order": {"agree": 6, "disagree": 0}, "mean_difference": -5.0, "mean_absolute_difference_as_percent_of_the_mean_size": 1.4, "mean_absolute_difference_in_changes_between_members_as_percent_of_their_mean_size": 1.5}, "PBEsol against r²SCAN+rVV10": {"on_each_member's_sign": {"agree": 4, "disagree": 0}, "on_each_pair's_order": {"agree": 6, "disagree": 0}, "mean_difference": -20.0, "mean_absolute_difference_as_percent_of_the_mean_size": 5.4, "mean_absolute_difference_in_changes_between_members_as_percent_of_their_mean_size": 5.4}, "LDA against r²SCAN+rVV10": {"on_each_member's_sign": {"agree": 4, "disagree": 0}, "on_each_pair's_order": {"agree": 6, "disagree": 0}, "mean_difference": 4.5, "mean_absolute_difference_as_percent_of_the_mean_size": 1.2, "mean_absolute_difference_in_changes_between_members_as_percent_of_their_mean_size": 1.5}}}]}